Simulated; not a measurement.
{"formula": "ZnAlON", "space_group": "Pca2_1", "property": "Seebeck coefficient against doping and temperature", "of": {"carriers": "electrons"}, "method": {"name": "Boltzmann equation at a constant relaxation time, on r²SCAN's bands with spin–orbit coupling", "program": "The DFT code and BoltzTraP2 26.3.1", "known_error": "In our only tests with gaps over 1 eV in r²SCAN, on three oxides and TiCoSb, whose gaps reach 2.2 eV, it fell short of all 14 measured coefficients, typically by a third."}, "notes": ["BoltzTraP2 interpolated the bands from 171 k-points that symmetry leaves distinct, and misses further points near the edges by about 1 meV.", "Each mass is that of one parabolic band with as many electrons and the same conductivity or Seebeck coefficient.", "The values without an axis are for grains of all orientations side by side.", "While one sign of carrier conducts, the coefficient depends on how the relaxation time changes with energy, and not on its length. The second set of values has scattering in proportion to the density of states, which in doped crystals missed measurements by more, nearly always falling short, and sometimes had the wrong sign.", "The highest power factor is sought among the dopings of 10¹⁷ to 10²¹ per cm³ that give the coefficient the carriers' own sign, and leave the Fermi level within 0.5 eV of the gap.", "Doping only moves the Fermi level in the static crystal's bands, which is crude at 10²¹ per cm³. Phonon drag and polarons are left out, and whether the crystal can be so doped or so heated isn't calculated.", "The remaining notes are on the crystal's structure and ground state.", "The gap in r²SCAN is typically 20 to 30% too narrow, by our tests."], "caution": "Some of these results are doubtful; see the notes after them.", "structure": {"cell": {"a": 5.38, "b": 7.073, "c": 5.049}, "sites": [["Zn", "4a", 0.1588, 0.0651, 0], ["Al", "4a", 0.0774, 0.6168, 0.1065], ["O", "4a", 0.1296, 0.5533, 0.7621], ["N", "4a", 0.0265, 0.1465, 0.6612]], "relaxed_in": "r²SCAN", "starting_structure": "a calculated one from the Open Quantum Materials Database"}, "values": {"net_doping_per_cm3": [1e+18, 1e+19, 1e+20, 1e+21], "seebeck_coefficient_microvolt_per_K": {"300 K": [-332, -151, -42, null], "600 K": [-423, -231, -81, null], "900 K": [-477, -283, -115, null]}, "seebeck_coefficient_with_scattering_by_density_of_states_microvolt_per_K": {"300 K": [-282, -111, -22, null], "600 K": [-371, -183, -47, null], "900 K": [-423, -230, -71, null]}, "seebeck_coefficient_by_axis_microvolt_per_K": {"a": {"300 K": [-332, -151, -42, null], "600 K": [-423, -231, -81, null], "900 K": [-477, -283, -115, null]}, "b": {"300 K": [-332, -151, -42, null], "600 K": [-423, -231, -81, null], "900 K": [-478, -283, -115, null]}, "c": {"300 K": [-332, -150, -42, null], "600 K": [-422, -231, -81, null], "900 K": [-477, -283, -115, null]}}, "conductivity_over_relaxation_time_1e18_per_ohm_m_s": {"300 K": [0.097, 0.95, 8.4, null], "600 K": [0.093, 0.91, 8.3, null], "900 K": [0.088, 0.88, 8.1, null]}, "conductivity_over_relaxation_time_by_axis_1e18_per_ohm_m_s": {"a": {"300 K": [0.1, 1.0, 9.0, null], "600 K": [0.099, 0.97, 8.8, null], "900 K": [0.094, 0.93, 8.6, null]}, "b": {"300 K": [0.082, 0.8, 7.1, null], "600 K": [0.078, 0.77, 7.0, null], "900 K": [0.075, 0.74, 6.8, null]}, "c": {"300 K": [0.11, 1.0, 9.2, null], "600 K": [0.1, 1.0, 9.0, null], "900 K": [0.096, 0.95, 8.8, null]}}, "fermi_level_above_the_conduction_band_bottom_eV": {"300 K": [-0.03, 0.05, 0.25, null], "600 K": [-0.12, 0.01, 0.24, null], "900 K": [-0.24, -0.05, 0.23, null]}, "conductivity_mass_in_electron_masses": {"300 K": [0.29, 0.3, 0.33, null], "600 K": [0.3, 0.31, 0.34, null], "900 K": [0.32, 0.32, 0.35, null]}, "seebeck_mass_in_electron_masses": {"300 K": [0.28, 0.28, 0.3, null], "600 K": [0.29, 0.29, 0.3, null], "900 K": [0.29, 0.3, 0.31, null]}, "highest_power_factor_over_relaxation_time_1e10_W_per_m_K2_s": {"300 K": 2.2, "600 K": 6.0, "900 K": 11}, "doping_at_that_power_factor_per_cm3": {"300 K": 1e+19, "600 K": 4e+19, "900 K": 7e+19}, "seebeck_coefficient_at_that_power_factor_microvolt_per_K": {"300 K": -130, "600 K": -136, "900 K": -136}, "gap_of_these_bands_eV": 1.82}, "ground_state": {"method": "r²SCAN", "program": "dft", "energy_above_hull_meV_per_atom": 65, "magnetic_order": "none"}, "notes_on_the_results": {"notes": ["The bands have a gap of 1.82 eV, against a gap of 1.84 eV without spin–orbit coupling.", "Within 0.3 eV of their bottom, the conduction bands have minima at Γ (one valley).", "A null Seebeck coefficient at one doping is where the Fermi level would lie over 0.5 eV beyond the gap, which wasn't calculated.", "The remaining notes are on the crystal's structure and ground state.", "The crystal lies 65 meV per atom above another structure of this formula, one from OQMD in space group Pmc2_1."]}, "run_times": {"this_property": ["r²SCAN+SOC single point with band energies, 3 runs (16 atoms, 54 k-points): from 16 s (bands at 45 k-points) to 45 s (bands at 107 k-points) on 16 vCPUs, summing to 91 s.", "BoltzTraP2, band interpolation and Boltzmann transport (16 atoms, 12 bands, 171 irreducible k-points): 6 s on 4 vCPUs (AMD EPYC).", "BoltzTraP2, band interpolation and search for valleys (16 atoms, 12 bands, 171 irreducible k-points): 3 s on 4 vCPUs (AMD EPYC).", "Together these used 25 vCPU-minutes."]}}